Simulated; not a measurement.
{"what": "The passage of one Mn atom through graphene with a six-atom hole (one ring) whose 6 rim atoms each carry one F.", "series": ["Metals through graphene with a six-atom hole (one ring) whose 6 rim atoms each carry one F (the metal changes)", "Mn through openings in graphene (the opening changes)"], "method": "Plane-wave PAW DFT in our DFT code, with a smooth cutoff about 570 eV, Gaussian smearing of 0.05 eV, a dipole correction and a search for lower electronic states at each minimum and top. Structures, and every value that names no other method, are from r²SCAN+rVV10 on a shifted 2×2 k-mesh, at its own lattice constant. The values of HSE06+rVV10, rev-vdW-DF2, RPBE are single points at those structures, and not their own minima or saddles. HSE06's rVV10 has our DFT code's own fitted damping. RPBE has no dispersion. Each value under energies includes the change that r²SCAN+rVV10 gave on a shifted 4×4 k-mesh. The periodic cell is neutral, with one guest, and the sheet free-standing, with no substrate, metal film or field. Energies are static, with no zero-point or thermal terms, and with collinear spin and no spin–orbit coupling.", "search": "The learned potential PET-MAD-S 1.6 proposed the structures: it dropped the atom on up to ten spots of each face (or of one, where they're alike) and put it at 16 random places in the sheet, all within 2.3 Å of the defect's middle. The minima and tops given here were then relaxed in r²SCAN+rVV10, with every atom free and the cell fixed, the tops by a climbing elastic band. The atom was also dropped into the widest channel in r²SCAN+rVV10 itself. The path is the lowest over all those hops, which may be joined through copies by symmetry. Hops that looked far lower than the highest weren't climbed. No path was tried on which the atom stays behind in place of one of the sheet's, so a lower route may exist.", "lab_check": "The barriers are unchecked, as we found no measured one for a metal's passage through a known opening. Against related measurements, mostly on supported sheets or bulk crystals, r²SCAN+rVV10 missed two of our marks. Taking a top under the free atom's energy plus 0.3 eV as passable, it gave 4 of 5 reported outcomes (3 of them inferred with DFT's help), but not the only one that was blocked, Au at bilayer silica. For K on graphene it gave a binding 46% (0.46 eV) stronger, and a height just over 7% lower, than those on graphite, against marks of 25% and 7%. It met our marks on 6 bond lengths in graphene's holes (1.2% off on average; 4 are EXAFS fits of N-doped carbon powders) and on adatoms' sites and magnetism (5 of 6 right, but not Co's site).", "known_errors": "The search can miss a lower path or minimum. A second one, with other random starts and twice the effort, moved 5 of 58 random cases' barriers by over 0.1 eV: one down by 0.4 eV (53%), and four up by 8 to 14%. Another learned potential led DFT to a barrier over 0.1 eV lower in 2 of 27 (by 4 to 5%), and to such a deeper minimum in 1 of 28 (by 7% of its binding). Cells about twice as large moved 10 barriers by 0.05 eV on average (1.5% of their mean, but 45% of the smallest), and their binding energies by up to 7%, though the cases that depend most on the k-mesh weren't among them. In 4 cases VASP, on the same structures, differed by up to 0.02 eV in the barrier (at most 8%) and up to 0.13 eV in the binding energy (29% of that one).", "definitions": "A minimum counts if the guest has pulled none of the sheet's atoms from its place and lies within 3.1 Å of the defect's axis, or else only where no other was found. A landing is the lowest such one that an atom dropped from that side relaxed into, which can lie within the sheet, or at which the proposed paths stopped at over 0.5 Å from the middle on that side, if the way from there has the same top. A barrier is the path's top over that landing, so it leaves out the energy to get away again afterwards. The binding energy is the free atom's and the empty sheet's, less that of the deepest minimum that counts, which needn't lie on the path. A height is over the sheet's middle plane, as that lies about the atom. The solid metal is Mn started in its antiferromagnetic γ form, which in r²SCAN+rVV10 slides to bcc.", "doubts": ["Some of these results are doubtful; see the notes after them."], "empty_sheet": {"cell": "C66F6", "unstrained_lattice_constant_A": 2.455, "faces_are_alike": true, "widest_straight_channel_radius_to_the_nuclei_A": 1.74, "buckling_A": 0.48, "cell_moment_muB": {"r²SCAN+rVV10": 0.0, "HSE06+rVV10": 0.0, "rev-vdW-DF2": 0.0, "RPBE": 0.0}, "work_function_of_the_upper_face_eV": 4.32, "about": "This is the lowest form that was found from starts near the plain cut. One whose atoms have hopped to other sites could be lower.", "largest_move_as_the_opening_relaxed_A": 0.26}, "free_atom_moment_muB": {"r²SCAN+rVV10": 5.0, "HSE06+rVV10": 5.0, "rev-vdW-DF2": 5.0, "RPBE": 5.0}, "outcome": "A trap lies on the path, out of which the atom has to climb about 2.6 eV in r²SCAN+rVV10, more than the barrier from above.", "energies": {"barrier_from_above_eV": {"r²SCAN+rVV10": 1.03, "HSE06+rVV10": 1.16, "rev-vdW-DF2": 1.04, "RPBE": 1.31}, "binding_energy_eV": {"r²SCAN+rVV10": 0.71, "HSE06+rVV10": 0.23, "rev-vdW-DF2": 0.49, "RPBE": 0.01}, "top_over_the_free_atom_eV": {"r²SCAN+rVV10": 0.33, "HSE06+rVV10": 0.93, "rev-vdW-DF2": 0.55, "RPBE": 1.3}, "deepest_minimum_over_the_solid_metal_eV": {"r²SCAN+rVV10": 2.75}, "top_over_the_solid_metal_eV": {"r²SCAN+rVV10": 3.78}, "deepest_minimum_over_an_adatom_on_the_perfect_sheet_eV": {"r²SCAN+rVV10": -0.29, "HSE06+rVV10": -0.2, "rev-vdW-DF2": -0.29, "RPBE": -0.25}, "top_over_an_adatom_on_the_perfect_sheet_eV": {"r²SCAN+rVV10": 0.74, "HSE06+rVV10": 0.96, "rev-vdW-DF2": 0.75, "RPBE": 1.07}}, "agreement": {"barrier_from_above": "The 4 functionals span 0.28 eV (27% of r²SCAN+rVV10's value), and agree on the sign.", "binding_energy": "The 4 functionals span 0.70 eV (99% of r²SCAN+rVV10's value), and agree on the sign.", "top_over_the_free_atom": "The 4 functionals span 0.97 eV (294% of r²SCAN+rVV10's value), and agree on the sign."}, "landing_from_above": {"height_A": 1.98, "nearest_neighbours_A": {"C": [2.11]}, "guest_hirshfeld_moment_muB": 5.28, "guest_bader_charge_e": 0.69, "largest_move_of_a_sheet_atom_A": 0.31, "cell_moment_muB": {"r²SCAN+rVV10": 5.0, "HSE06+rVV10": 5.0, "rev-vdW-DF2": 5.0, "RPBE": 5.0}, "work_function_of_the_upper_face_eV": 4.12}, "top_of_the_path": {"height_A": 0.98, "nearest_neighbours_A": {"F": [2.06, 2.06, 2.06, 2.25, 2.25, 2.25]}, "guest_hirshfeld_moment_muB": 5.03, "guest_bader_charge_e": 1.33, "largest_move_of_a_sheet_atom_A": 0.69, "cell_moment_muB": {"r²SCAN+rVV10": 5.14, "HSE06+rVV10": 5.03, "rev-vdW-DF2": 4.17, "RPBE": 4.16}, "about_the_moments": "On the finer k-mesh r²SCAN+rVV10 gives the cell 5.55 μB, so these moments, and the splitting of any levels, come partly from the coarser one.", "work_function_of_the_upper_face_eV": 3.53, "energy_of_bending_the_sheet_alone_eV": 0.92}, "lower_minimum_with_an_atom_of_the_sheet_out_of_its_place": {"under_the_deepest_that_counts_eV": 2.55, "height_A": -0.81, "from_the_axis_A": 1.11, "nearest_neighbours_A": {"F": [1.81], "C": [2.06]}, "sheet_bonds_opened": ["C–F from 1.33 to 3.70 Å"]}, "path": {"about": "From above to below, in r²SCAN+rVV10, without the finer mesh. Energies count from the landing from above, and the images' include the smearing's entropy.", "steps": [{"minimum_eV": 0.0, "height_A": 1.98, "nearest_neighbours_A": {"C": [2.11]}}, {"hop": "climbed", "top_eV": 1.1, "images_height_A": [1.98, 2.2, 0.98, -0.17, -0.4, -0.4, -1.51, -2.47, -1.98], "images_eV": [0.0, 0.6, 1.09, -0.41, -2.13, -1.88, -1.72, 0.07, -0.01], "images_cell_moment_muB": [5.0, 5.5, 5.1, 5.0, 5.0, 5.0, 5.0, 5.0, 5.0], "its_dips_relaxed": [{"minimum_eV": -2.55, "height_A": -0.81, "nearest_neighbours_A": {"F": [1.81], "C": [2.06]}}]}, {"minimum_eV": 0.0, "height_A": -1.98, "nearest_neighbours_A": {"C": [2.11]}}], "crosses_this_far_from_the_axis_A": 0.4}, "structures": {"about": "Cartesian positions in Å, from r²SCAN+rVV10, of the guest and of 24 of the sheet's atoms about its way.", "cell": [[14.728, 0.0, 0.0], [-7.364, 12.755, 0.0], [0.0, 0.0, 14.0]], "empty": ["C -1.23 3.56 0.01", "C 0.00 2.94 0.24", "C 2.47 -2.84 0.01", "C 2.54 -1.47 0.24", "C 2.54 1.47 -0.24", "C 3.69 0.72 -0.01", "C 1.23 3.56 0.01", "C 2.47 2.84 -0.01", "C 3.69 -0.72 0.01", "C -3.69 0.72 -0.01", "C -2.47 -2.84 0.01", "C -1.23 -3.56 -0.01", "C -3.69 -0.72 0.01", "C -2.54 -1.47 0.24", "C -2.54 1.47 -0.24", "C -2.47 2.84 -0.01", "C 0.00 -2.94 -0.24", "C 1.23 -3.56 -0.01", "F -1.50 -0.87 0.82", "F -1.50 0.87 -0.82", "F 0.00 1.74 0.82", "F 1.50 0.87 -0.82", "F 1.50 -0.87 0.82", "F 0.00 -1.74 -0.82"], "landing_from_above": ["Mn 1.85 1.07 2.04", "C -1.23 3.56 0.01", "C -0.01 2.96 0.27", "C 2.47 -2.85 0.02", "C 2.56 -1.49 0.28", "C 2.47 1.42 0.06", "C 3.70 0.70 0.15", "C 1.23 3.57 0.12", "C 2.46 2.86 0.14", "C 3.71 -0.72 0.12", "C -3.69 0.72 -0.05", "C -2.46 -2.84 -0.04", "C -1.22 -3.56 -0.05", "C -3.69 -0.72 -0.04", "C -2.54 -1.47 0.20", "C -2.54 1.47 -0.27", "C -2.47 2.84 -0.03", "C 0.01 -2.94 -0.27", "C 1.23 -3.56 -0.03", "F -1.50 -0.87 0.79", "F -1.49 0.88 -0.84", "F -0.04 1.72 0.85", "F 1.56 0.90 -0.86", "F 1.47 -0.89 0.86", "F 0.02 -1.73 -0.83"], "top_of_the_path": ["Mn 0.00 0.00 1.42", "C -1.23 3.59 0.11", "C 0.00 3.07 0.45", "C 2.49 -2.87 0.12", "C 2.66 -1.54 0.45", "C 2.54 1.47 0.10", "C 3.70 0.71 0.14", "C 1.24 3.60 0.12", "C 2.46 2.85 0.14", "C 3.73 -0.73 0.12", "C -3.70 0.71 0.13", "C -2.50 -2.87 0.12", "C -1.24 -3.56 0.14", "C -3.73 -0.73 0.11", "C -2.66 -1.54 0.45", "C -2.54 1.47 0.09", "C -2.46 2.85 0.13", "C 0.00 -2.93 0.10", "C 1.24 -3.56 0.14", "F -1.79 -1.03 1.43", "F -1.36 0.79 -0.19", "F 0.00 2.06 1.43", "F 1.36 0.79 -0.19", "F 1.79 -1.03 1.43", "F 0.00 -1.58 -0.19"]}, "notes_on_the_results": {"doubts": ["The top is a crossing of two electronic states, and not a smooth saddle. Other functionals would put that crossing elsewhere, so their single points there are probably too low."]}, "run_times": ["relaxation with r²SCAN+rVV10 in our DFT code (2 atoms): 4 s on 8 vCPUs (AMD EPYC).", "starting structures, relaxed by the learned potential PET-MAD-S 1.6 (72 atoms): 56 s on 4 vCPUs (AMD EPYC).", "r²SCAN+rVV10 relaxations in our DFT code, with searches for lower electronic states, 17 runs (72 to 73 atoms): 156 to 448 s each on 16 vCPUs (AMD EPYC, Intel Xeon).", "a search for resting places and paths, by the learned potential PET-MAD-S 1.6 (73 atoms): 128 s on 8 vCPUs (AMD EPYC).", "r²SCAN+rVV10 climbing elastic band in our DFT code, with a search for lower electronic states at its top (73 atoms): 10,012 s on 16 vCPUs (AMD EPYC 9755).", "single points in our DFT code, with searches for lower electronic states, by r²SCAN+rVV10, rev-vdW-DF2, RPBE, 4 runs (1 to 73 atoms): 75 to 981 s each on 16 vCPUs (AMD EPYC, Intel Xeon).", "HSE06+rVV10 single point in our DFT code, started from r²SCAN+rVV10's, with searches for lower electronic states, 3 runs (72 to 73 atoms): 36 to 44 s each on one H100.", "single points in our DFT code, with searches for lower electronic states, by r²SCAN+rVV10 (72 atoms): 229 s on 16 vCPUs (Intel Xeon).", "HSE06+rVV10 single point in our DFT code, started from r²SCAN+rVV10's, with searches for lower electronic states (1 atoms): 17 s on one H200.", "r²SCAN+rVV10 relaxation of the solid metal in our DFT code (2 atoms): 33 s on 8 vCPUs (AMD EPYC)."]}